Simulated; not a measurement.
{"formula": "Li2Cu2HfTe4", "space_group": "C2/m", "property": "relaxed structure and formation energy", "method": {"name": "r²SCAN+rVV10", "program": "dft", "known_error": "On layered crystals in our tests, it missed measured formation enthalpies by 0.08 eV per atom and volumes by 1.9% on average. Its competing phases and elements may have used any of our builds. Put on one zero, their energies agreed within 0.13 meV per atom in nine of ten, but about one magnetic run in fifty ended in another state."}, "notes": ["A learned potential took the relaxation's first steps, and DFT finished it. No distortion of lower symmetry was looked for, except any that an order of spins or orbitals brings, so the crystal may be unstable against one.", "The values with spin–orbit coupling rest on a further run, with no atom moved. All the others leave it out.", "The hull is built from a list of measured and predicted phases of these elements, in the same method. Most of those were relaxed by a learned potential and then loosely by DFT, which in a few left the potential's cell as it was.", "In our tests the cohesive energies of 22 transition metals missed by 0.4 eV per atom on average, and a compound carries its elements' errors in proportion.", "The states at the Fermi level are averaged over about 0.1 eV.", "A label such as Te1 counts that element's sites, in the structure's order.", "The formation energy is relative to bcc Li, fcc Cu, hcp Hf and trigonal Te.", "Our list of phases has no other structure of this formula, so none was compared.", "r²SCAN+rVV10 puts Cu's and Ag's filled d levels too high, so such a compound's gap is typically 0.6 to 1.1 eV too narrow, and can close."], "structure": {"cell": {"a": 15.016, "b": 4.011, "c": 7.996, "beta": 118.57}, "sites": [["Li", "4i", 0.1299, 0, 0.691], ["Cu", "4i", 0.3135, 0, 0.013], ["Hf", "2a", 0, 0, 0], ["Te", "4i", 0.2195, 0, 0.2243], ["Te", "4i", 0.4943, 0, 0.7348]], "relaxed_in": "r²SCAN+rVV10", "before_relaxation": {"source": "a calculated one from the Alexandria database", "space_group": "C2/m", "cell": {"a": 15.03, "b": 4.035, "c": 8.358, "beta": 117.14}, "sites": [["Li", "4i", 0.1315, 0, 0.7309], ["Cu", "4i", 0.3168, 0, 0.0108], ["Hf", "2a", 0, 0, 0], ["Te", "4i", 0.2181, 0, 0.2153], ["Te", "4i", 0.4948, 0, 0.7433]]}}, "values": {"formation_energy_eV_per_atom": -0.691, "energy_above_hull_meV_per_atom": 66, "cohesive_energy_eV_per_atom": 3.83, "band_gap_eV": 0.0, "states_at_fermi_level_per_eV_per_atom": 0.1, "unenhanced_sommerfeld_coefficient_mJ_per_K2_per_mol_of_atoms": 0.24, "density_g_per_cm3": 6.52, "volume_Å3_per_atom": 23.49, "magnetic_order": "none", "formation_energy_with_spin_orbit_eV_per_atom": -0.684, "band_gap_with_spin_orbit_eV": 0.0, "states_at_fermi_level_with_spin_orbit_per_eV_per_atom": 0.11, "dimensions_of_bonding": 2, "is_polar": false, "nearest_neighbours_Å": {"Cu–Te": 2.61, "Li–Cu": 2.73, "Hf–Te": 2.89}, "neighbours": {"Li": "3 Cu (1 at 2.73 and 2 at 2.90 Å) and 4 Te (2 at 2.85 and 2 at 2.99 Å)", "Cu": "4 Te (1 at 2.61, 2 at 2.64 and 1 at 2.67 Å), 2 Cu at 2.71 Å and 3 Li (1 at 2.73 and 2 at 2.90 Å) [CuTe₄ tetrahedron, angles 99 to 119°]", "Hf": "6 Te (4 at 2.89 and 2 at 2.90 Å) [HfTe₆ octahedron, angles 85 to 95°]", "Te1": "3 Cu (2 at 2.64 and 1 at 2.67 Å), 2 Li at 2.85 Å and 1 Hf at 2.90 Å", "Te2": "1 Cu at 2.61 Å, 2 Hf at 2.89 Å and 2 Li at 2.99 Å"}, "shortest_distances_of_other_pairs_Å": {"Cu–Hf": 3.49, "Li–Li": 3.63, "Li–Hf": 3.81}, "lowest_mixture_of_other_formulas": [{"formula": "Cu2HfTe3", "space_group": "C2/m", "share_of_atoms": 0.667, "formation_energy_eV_per_atom": -0.547, "structure_is_from": "the Materials Project"}, {"formula": "Li2Te", "space_group": "Fm-3m", "share_of_atoms": 0.333, "formation_energy_eV_per_atom": -1.178, "structure_is_from": "the Materials Project"}], "energy_above_that_mixture_meV_per_atom": 66}, "notes_on_the_results": {"notes": ["Through its 4 Te, Li shares edges with 2 Li, 3 Cu and 1 Hf, and corners with 2 Cu and 4 Hf. Through its 4 Te, Cu shares edges with 3 Li, 2 Cu and 2 Hf, and corners with 2 Li, 2 Cu (Cu–Te–Cu 99°) and 1 Hf. Through its 6 Te, Hf shares edges with 2 Li, 4 Cu and 2 Hf, and corners with 8 Li and 2 Cu.", "The strongest bonds, judged by their lengths, form layers, and the shortest contact between those is Li–Te at 3.61 Å.", "No lower state came from starting with parallel spins.", "It has no gap, as the valence and conduction bands overlap, by at least 0.25 eV.", "With spin–orbit coupling it has no gap, as the valence and conduction bands overlap by at least 0.26 eV. Without it there is none, as they overlap by at least 0.25 eV. The two overlaps come from different k-points, so a change in them needn't all be the coupling's."]}, "run_times": {"relaxation_and_ground_state": ["The learned potential PET-MAD, first guess at the structure, which DFT may not use (9 atoms): 10 s on 4 vCPUs (Intel Xeon).", "r²SCAN+rVV10 single point, 2 runs (9 atoms): 13 s (200 k-points, light settings) and 20 s (48 k-points, spin-polarised) on 4 vCPUs (Intel Xeon).", "r²SCAN+rVV10 single point, 2 runs (9 atoms, 200 k-points, spin-polarised, light settings): 12 to 19 s each on 16 vCPUs (Intel Xeon).", "r²SCAN+rVV10 relaxation, 2 runs (9 atoms): 21 s (200 k-points, 9 steps) and 26 s (480 k-points, 3 steps) on 16 vCPUs (Intel Xeon).", "r²SCAN+rVV10 single point with band energies, 3 runs (9 atoms, 225 k-points): from 10 s (bands at 11 k-points) to 32 s (bands at 296 k-points) on 16 vCPUs (Intel Xeon), summing to 58 s.", "r²SCAN+rVV10 single point with density of states (9 atoms, 108 k-points, 864-point k-mesh for the density of states): 15 s on 16 vCPUs (Intel Xeon).", "r²SCAN+rVV10+SOC single point with density of states (9 atoms, 108 k-points, 864-point k-mesh for the density of states): 57 s on 16 vCPUs (Intel Xeon).", "r²SCAN+rVV10+SOC single point with band energies (9 atoms, 108 k-points, bands at 12 k-points): 29 s on 16 vCPUs (Intel Xeon).", "Together these used 66 vCPU-minutes."]}}